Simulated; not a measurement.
{"property": "core-level binding energies and their shifts (XPS)", "surface": "bare Ta(110)", "species": "W(CO)6 (hexacarbonyltungsten), after a reaction on the surface. It is split into C5O5W (bonded to the surface's Ta) and CO (bonded to the surface's Ta). Within the adsorbate 1 W–C bond opened.", "structure_from": "r²SCAN+rVV10 in our DFT code relaxed it, after a search with a learned potential. That search was for the whole adsorbate and met this product on the way, so other products may lie lower, and the barrier to it wasn't calculated. In that functional it lies at -9.87 eV from the clean slab and the free adsorbate.", "series": ["Core levels of the products of the adsorption of compounds of W on bare Ta(110), changing the ligands", "Core levels of the products of the adsorption of W(CO)6 on the close-packed faces of bare metals, changing the metal"], "slab": "The slab was cut from the bulk crystal, with 4 atomic layers. The lowest 2 are held at the bulk's places. Here its cell has 64 Ta, W, 6 C and 6 O in all, on 1.23 nm², which makes 0.81 of the added species per nm².", "definition": "A binding energy is the energy that takes one electron out of that atom's core shell, with the other electrons relaxed and the nuclei held, as in the main line of an X-ray photoelectron spectrum (XPS). It counts from the Fermi level. For a shift from a gas, the clean face's work function is added. A shift is this line less the other, so that a positive one is a higher binding energy. Its initial-state part is the change in the depth of the shell's Kohn–Sham level without a hole, and its final-state part is the rest, which is negative where the hole is better screened. Satellites, multiplets and vibrations are left out.", "method": "Plane-wave PAW DFT in VASP 6.6.1, in r²SCAN, RPBE and PBEsol, all on that one structure, with a cutoff of 450 eV, real-space projectors, Gaussian smearing of 0.15 eV, a shifted 3×3 mesh, and the Coulomb kernel cut off across the vacuum. The PAW files are Ta_pv, W_sv_GW, C and O. Each energy is the difference of two self-consistent total energies, with and without the hole (ΔSCF). The hole is spherical and has no spin, and the rest of the core is frozen. The runs have no spin. The electron goes to the Fermi level. Our own classical correction, for a charge and its mirror image with the calculated dipole, takes out the repulsion of the hole's periodic images. Charges are Bader's, from critic2, and count the hole's own. They're only a rough guide to a shift, since a hole makes its atom's basin swell, and the border between two atoms of one element moves easily. So a species' gain of Bader electrons overstates what the hole draws from the slab, most of all where its atom is bonded to the surface. A bond here is a distance within about 0.4 Å of the sum of two covalent radii.", "scale": "The calculation gives only differences, so each functional is made to match one measured line of each element, which no shift depends on: W 4f7/2 at 31.4 eV from the Fermi level in tungsten (as given by the X-Ray Data Booklet); O 1s at 539.9 eV in H2O gas (as given by Ozaki et al., 2016); C 1s at 290.84 eV in CH4 gas (as given by Wang and Chong, 2025); Ta 4f7/2 at 21.6 eV from the Fermi level in tantalum (as given by the X-Ray Data Booklet).", "known_errors": "Our lab check was on faces of metals, clean and with atoms or small molecules. r²SCAN missed 19 measured shifts of the substrate's own top atoms by 0.07 eV on average, or 20% of their mean size (RPBE by 0.06 eV and PBEsol by 0.06 eV), and by 0.1 at most, and had the right sign in 15 of the 15 of 0.2 eV or more. It missed 34 binding energies by 0.20 eV on average, or 0.05% (RPBE by 0.26 eV and PBEsol by 0.27 eV), and by 0.7 at most. In a change of those from one species or surface to another it missed by 0.29 eV, or 23% of the changes' mean size. That met our own marks. It had no case like this one, with such a species on this sort of substrate, so these values' errors may be larger. A transition metal's own line in a compound is less sure: r²SCAN missed 6 measured shifts of Ti, Cr, Fe and Co between gases by 0.45 eV on average, or 18% (HSE06 by 0.30 eV). The scale of W is set in a metallic crystal, and carries over to other materials less well. On such scales r²SCAN's binding energies of gases were off from measurements by -0.1 to +0.1 eV for Sn, -1.2 to -0.3 eV for Ti, -1.1 to -0.3 eV for Cr, +0.3 to +0.4 eV for Fe and +0.2 to +0.9 eV for Co (at most 0.3%), and no other element was tested. A distance between such a line and another element's has that error too, and shifts between like compounds should be surer. On the molecules by which we chose the PAW files, r²SCAN's shifts differed on average from those of all-electron PySCF, whose whole core relaxes, by 0.07 eV for W (1%; 4 molecules; 0.03 eV in the final-state part alone), 0.03 eV for O (2%; 8 molecules; 0.05 eV in the final-state part alone), 0.05 eV for C (1%; 10 molecules; 0.03 eV in the final-state part alone) and 0.19 eV for Ta (6%; 3 molecules; 0.07 eV in the final-state part alone). In tests on Al, Cu or Ru, a line moved by 0.02 eV on average and 0.07 at most with the holes twice as far apart, at the same coverage (6 holes, in PBEsol); by 0.01 eV on average and 0.02 at most with a finer k-mesh (6 holes, in PBEsol); by 0.04 eV on average and 0.14 at most with a cutoff of 600 eV and exact projectors (6 holes, in r²SCAN). At the top of a tall species the holes' distance moved one by 0.11 eV. No thicker slab of a metal was tested. No shift of a surface species from a free molecule was checked against measurements, and such a one also has the error of the face's vacuum level. The lines are for this coverage, and include the field of the species in the other cells. In three PBEsol tests outside metals, a quarter of the coverage moved a line by 0.14 to 0.37 eV, or 14 to 27% of the species' change to the vacuum level. A line also depends on its structure: bonds 0.02 Å shorter moved one molecule's Hf 4f by 0.22 eV.", "not_calculated": "The lines of 1 further sort of atom in or beside the species.", "substrate": {"about": "Its own lines are of a hole in a supercell of 64 atoms of the bulk crystal, at the slab's calculated lattice. The scales' crystals have lattices of their own, so even a pure metal's line can differ a little from the one that sets its scale.", "binding_energy_eV": {"Ta 4f7/2": {"r²SCAN": 21.57, "RPBE": 21.57, "PBEsol": 21.57}}, "clean_face's_work_function_eV": {"r²SCAN": 4.89, "RPBE": 4.66, "PBEsol": 4.88}, "work_function_with_the_species_in_r²SCAN_eV": 5.06}, "lines": [{"line": "W 4f7/2", "atom": "W1", "which_is": "W in C5O5W, bonded to 5 C, and to 2 Ta of the surface", "atoms_like_it_with_itself": 1, "bond_lengths_ang": {"C": [2.0, 2.04, 2.14, 2.26, 2.26], "surface Ta": [2.72, 2.82]}, "height_over_the_clean_face's_outermost_heavy_atom_ang": 2.2, "binding_energy_eV": {"r²SCAN": 31.24, "RPBE": 31.24, "PBEsol": 31.22}, "in_r²SCAN": {"bader_charge_without_and_with_the_hole_e": [1.25, 0.84], "species'_gain_of_bader_electrons_with_the_hole": 1.04, "correction_for_the_hole's_images_already_included_eV": 0.0}}, {"line": "O 1s", "atom": "O2", "which_is": "O in C5O5W, bonded to C, and to 3 Ta of the surface", "atoms_like_it_with_itself": 3, "bond_lengths_ang": {"C": [1.4], "surface Ta": [2.21, 2.29, 2.29]}, "height_over_the_clean_face's_outermost_heavy_atom_ang": 1.5, "binding_energy_eV": {"r²SCAN": 532.04, "RPBE": 532.06, "PBEsol": 532.25}, "in_r²SCAN": {"bader_charge_without_and_with_the_hole_e": [-1.2, -0.78], "species'_gain_of_bader_electrons_with_the_hole": 0.74, "range_of_the_like_atoms'_initial-state_shifts_from_this_one_eV": [-0.01, 0.1], "correction_for_the_hole's_images_already_included_eV": 0.0}}, {"line": "C 1s", "atom": "C3", "which_is": "C in CO, bonded to O, and to 4 Ta of the surface", "atoms_like_it_with_itself": 1, "bond_lengths_ang": {"O": [1.35], "surface Ta": [2.02, 2.23, 2.36, 2.49]}, "height_over_the_clean_face's_outermost_heavy_atom_ang": 1.1, "binding_energy_eV": {"r²SCAN": 284.08, "RPBE": 284.15, "PBEsol": 284.39}, "in_r²SCAN": {"bader_charge_without_and_with_the_hole_e": [-0.42, -0.83], "species'_gain_of_bader_electrons_with_the_hole": 1.01, "correction_for_the_hole's_images_already_included_eV": 0.0}}, {"line": "O 1s", "atom": "O4", "which_is": "O in CO, bonded to C, and to 2 Ta of the surface", "atoms_like_it_with_itself": 1, "bond_lengths_ang": {"C": [1.35], "surface Ta": [2.16, 2.2]}, "height_over_the_clean_face's_outermost_heavy_atom_ang": 1.6, "binding_energy_eV": {"r²SCAN": 531.67, "RPBE": 531.71, "PBEsol": 531.87}, "in_r²SCAN": {"bader_charge_without_and_with_the_hole_e": [-1.19, -0.77], "species'_gain_of_bader_electrons_with_the_hole": 0.77, "correction_for_the_hole's_images_already_included_eV": 0.0}}, {"line": "C 1s", "atom": "C5", "which_is": "C in C5O5W, bonded to O and W, and to 3 Ta of the surface", "atoms_like_it_with_itself": 3, "bond_lengths_ang": {"O": [1.39], "W": [2.14], "surface Ta": [2.12, 2.21, 2.32]}, "height_over_the_clean_face's_outermost_heavy_atom_ang": 1.4, "binding_energy_eV": {"r²SCAN": 284.4, "RPBE": 284.48, "PBEsol": 284.7}, "in_r²SCAN": {"bader_charge_without_and_with_the_hole_e": [-0.48, -0.85], "species'_gain_of_bader_electrons_with_the_hole": 0.98, "range_of_the_like_atoms'_initial-state_shifts_from_this_one_eV": [-0.11, 0.0], "correction_for_the_hole's_images_already_included_eV": 0.0}}, {"line": "O 1s", "atom": "O6", "which_is": "O in C5O5W, bonded to C", "atoms_like_it_with_itself": 2, "bond_lengths_ang": {"C": [1.15]}, "height_over_the_clean_face's_outermost_heavy_atom_ang": 4.4, "doubt": "The hole draws much of an electron from the slab, although it lies over 4 Å above the surface. That state may be weak in a spectrum, whose main line would then lie higher.", "binding_energy_eV": {"r²SCAN": 532.23, "RPBE": 532.17, "PBEsol": 532.25}, "in_r²SCAN": {"bader_charge_without_and_with_the_hole_e": [-1.13, -0.72], "species'_gain_of_bader_electrons_with_the_hole": 0.87, "range_of_the_like_atoms'_initial-state_shifts_from_this_one_eV": [0.0, 0.29], "correction_for_the_hole's_images_already_included_eV": -0.02}}, {"line": "C 1s", "atom": "C7", "which_is": "C in C5O5W, bonded to O and W", "atoms_like_it_with_itself": 2, "bond_lengths_ang": {"O": [1.15], "W": [2.0]}, "height_over_the_clean_face's_outermost_heavy_atom_ang": 3.6, "binding_energy_eV": {"r²SCAN": 285.72, "RPBE": 285.54, "PBEsol": 285.74}, "in_r²SCAN": {"bader_charge_without_and_with_the_hole_e": [0.85, 0.2], "species'_gain_of_bader_electrons_with_the_hole": 0.93, "range_of_the_like_atoms'_initial-state_shifts_from_this_one_eV": [0.0, 0.18], "correction_for_the_hole's_images_already_included_eV": 0.0}}, {"line": "Ta 4f7/2", "atom": "Ta8", "which_is": "surface Ta bonded to 10 Ta, and to 2 C and 2 O of the species", "atoms_like_it_with_itself": 1, "bond_lengths_ang": {"Ta": "2.81 to 3.32", "species C": [2.21, 2.22], "species O": [2.29, 2.32]}, "height_over_the_clean_face's_outermost_heavy_atom_ang": 0.0, "binding_energy_eV": {"r²SCAN": 22.4, "RPBE": 22.33, "PBEsol": 22.31}, "shifts": [{"from": "the substrate's own line", "eV": {"r²SCAN": 0.83, "RPBE": 0.77, "PBEsol": 0.75}, "initial-state_part_in_r²SCAN_eV": 0.77, "final-state_part_in_r²SCAN_eV": 0.06}], "in_r²SCAN": {"bader_charge_without_and_with_the_hole_e": [0.7, 0.0], "correction_for_the_hole's_images_already_included_eV": 0.0}}, {"line": "Ta 4f7/2", "atom": "Ta9", "which_is": "surface Ta bonded to 10 Ta, and to 2 C and W of the species", "atoms_like_it_with_itself": 1, "bond_lengths_ang": {"Ta": "2.74 to 3.63", "species C": [2.12, 2.12], "species W": [2.72]}, "height_over_the_clean_face's_outermost_heavy_atom_ang": 0.0, "binding_energy_eV": {"r²SCAN": 22.08, "RPBE": 22.02, "PBEsol": 21.99}, "shifts": [{"from": "the substrate's own line", "eV": {"r²SCAN": 0.51, "RPBE": 0.45, "PBEsol": 0.42}, "initial-state_part_in_r²SCAN_eV": 0.33, "final-state_part_in_r²SCAN_eV": 0.18}], "in_r²SCAN": {"bader_charge_without_and_with_the_hole_e": [0.7, -0.07], "correction_for_the_hole's_images_already_included_eV": 0.0}}, {"line": "Ta 4f7/2", "atom": "Ta10", "which_is": "surface Ta bonded to 10 Ta, and to 2 C and W of the species", "atoms_like_it_with_itself": 1, "bond_lengths_ang": {"Ta": "2.83 to 3.63", "species C": [2.1, 2.49], "species W": [2.82]}, "height_over_the_clean_face's_outermost_heavy_atom_ang": 0.1, "binding_energy_eV": {"r²SCAN": 22.32, "RPBE": 22.26, "PBEsol": 22.25}, "shifts": [{"from": "the substrate's own line", "eV": {"r²SCAN": 0.76, "RPBE": 0.7, "PBEsol": 0.68}, "initial-state_part_in_r²SCAN_eV": 0.68, "final-state_part_in_r²SCAN_eV": 0.08}], "in_r²SCAN": {"bader_charge_without_and_with_the_hole_e": [0.66, -0.08], "correction_for_the_hole's_images_already_included_eV": 0.0}}, {"line": "Ta 4f7/2", "atom": "Ta11", "which_is": "surface Ta bonded to 10 Ta, and to 2 C and O of the species", "atoms_like_it_with_itself": 1, "bond_lengths_ang": {"Ta": "2.79 to 3.69", "species C": [2.02, 2.21], "species O": [2.25]}, "height_over_the_clean_face's_outermost_heavy_atom_ang": 0.0, "binding_energy_eV": {"r²SCAN": 22.18, "RPBE": 22.11, "PBEsol": 22.09}, "shifts": [{"from": "the substrate's own line", "eV": {"r²SCAN": 0.61, "RPBE": 0.55, "PBEsol": 0.52}, "initial-state_part_in_r²SCAN_eV": 0.48, "final-state_part_in_r²SCAN_eV": 0.13}], "in_r²SCAN": {"bader_charge_without_and_with_the_hole_e": [0.77, 0.07], "correction_for_the_hole's_images_already_included_eV": 0.0}}, {"line": "Ta 4f7/2", "atom": "Ta12", "which_is": "surface Ta bonded to 10 Ta, and to O and C of the species", "atoms_like_it_with_itself": 5, "bond_lengths_ang": {"Ta": "2.81 to 3.38", "species O": [2.22], "species C": [2.37]}, "height_over_the_clean_face's_outermost_heavy_atom_ang": 0.1, "binding_energy_eV": {"r²SCAN": 22.31, "RPBE": 22.26, "PBEsol": 22.26}, "shifts": [{"from": "the substrate's own line", "eV": {"r²SCAN": 0.74, "RPBE": 0.69, "PBEsol": 0.69}, "initial-state_part_in_r²SCAN_eV": 0.8, "final-state_part_in_r²SCAN_eV": -0.06}], "in_r²SCAN": {"bader_charge_without_and_with_the_hole_e": [0.31, -0.41], "range_of_the_like_atoms'_initial-state_shifts_from_this_one_eV": [-0.28, 0.12], "correction_for_the_hole's_images_already_included_eV": 0.0}}], "agreement_of_the_functionals": {"shifts_whose_sign_they_agree_on": 5, "shifts_whose_sign_they_disagree_on": 0, "their_mean_span": "0.08 eV, or 11% of the shifts' mean size"}, "clean_face's_top_atoms'_binding_energies_in_r²SCAN_eV": ["Ta bonded to 10 Ta, 0.0 Å deep: 21.91", "Ta bonded to 14 Ta, 2.2 Å deep: 21.58"], "structure": {"about": "In Å, with z along the outward normal. The atoms with lines are numbered, and the rest of the species and the slab's nearest atoms follow.", "cell_ang": [[11.41, 0.0, 0.0], [-3.803, 10.757, 0.0], [0.0, 0.0, 22.0]], "atoms": ["W1 0.00 0.00 0.00", "O2 1.16 -3.07 -0.65", "C3 -3.18 0.02 -1.07", "O4 -4.39 -0.23 -0.52", "C5 1.98 0.28 -0.76", "O6 1.74 -1.30 2.27", "C7 1.09 -0.83 1.46", "Ta8 1.64 -1.40 -2.15", "Ta9 0.87 1.43 -2.15", "Ta10 -1.37 -1.43 -2.01", "Ta11 -2.06 1.36 -2.11", "Ta12 -0.22 4.01 -2.03", "C -1.27 0.66 1.46", "O -1.96 1.07 2.27", "C -0.53 2.08 -0.69", "O -1.59 2.98 -0.62", "C 0.11 -2.14 -0.71", "O 3.16 -0.45 -0.69", "Ta -4.19 -1.65 -2.14", "Ta 4.44 -1.55 -2.12", "Ta -4.93 1.28 -2.03", "Ta -0.26 -4.06 -2.03", "Ta 3.63 1.26 -2.07", "Ta 2.61 -4.07 -2.10", "Ta -3.11 3.95 -2.08", "Ta 1.72 2.65 -4.44", "Ta -1.15 2.65 -4.41", "Ta 0.68 -2.79 -4.40", "Ta 2.64 -0.06 -4.42", "Ta 0.70 5.29 -4.39", "Ta -2.17 -2.79 -4.36", "Ta -0.26 -0.08 -4.36", "Ta 2.68 3.97 -2.14", "Ta -3.10 -0.12 -4.42", "Ta 1.66 6.55 -2.11", "Ta -4.02 2.60 -4.38", "Ta 3.55 -2.79 -4.40", "Ta -3.10 -4.20 -2.10", "Ta -2.15 5.30 -4.35"]}, "run_times": ["the ground state of a slab in VASP, in PBEsol and then RPBE and then r²SCAN (77 atoms): 2,524 s on 16 vCPUs (AMD EPYC).", "a core hole of a slab in VASP, in PBEsol and then RPBE and then r²SCAN, 12 runs (77 atoms): 1,580 to 5,192 s each on 16 vCPUs (AMD EPYC, Intel Xeon)."]}